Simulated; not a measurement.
{"formula": "BiI3", "space_group": "R-3", "property": "one free layer's structure and bands, and the energy to peel it off the crystal", "method": {"name": "r²SCAN+rVV10, with HSE06 for the gap that is marked so", "program": "dft", "known_error": "In our tests its exfoliation energies lay within the wide scatter of measurements for three crystals and 35% under the one measurement for a fourth, the gaps of 11 monolayers were on average a fifth narrower than tunnelling spectra give on a substrate (which itself narrows them), and the ionisation energies of three dichalcogenides were within 0.15 eV of the usual values on a substrate, so that with the narrow gaps their affinities came out 0.4 to 0.6 eV too large, while wide-gap BN's ionisation energy was 1.5 eV too small. Those tests were all without HSE06."}, "notes": ["Here k is in the reciprocal vectors of the layer's cell.", "The layer's other figures leave out spin–orbit coupling.", "The shortest contact between the crystal's layers is I–I.", "The layer was relaxed with about 14 Å of vacuum between its images, keeping its symmetry, and wasn't tested for distortions or unstable vibrations. Its cell is converged to about 0.3% by its stress, with any steps made between relaxations in fixed cells.", "The space group and the ground state are the bulk crystal's, as are the sizes of the errors in the later notes, though their warnings about the method hold for the layer too.", "The remaining notes are on the crystal's structure and ground state.", "Without spin–orbit coupling, the gap in r²SCAN+rVV10 of a compound of Pb, Bi or Po can be far wider than the real one, as it is in PbTe and Bi₂Te₃.", "With spin–orbit coupling a gap in r²SCAN+rVV10 is usually too narrow, so it needn't be nearer the real one than the gap without."], "caution": "Some of these results are doubtful; see the notes after them.", "structure": {"free_layer": {"layer_group_in_its_standard_setting": "p-31m", "cell": {"a": 7.569, "b": 7.569, "gamma": 120.0}, "columns": ["element", "x", "y", "height_Å"], "atoms": [["Bi", 0.3333, 0.6667, 0.0], ["Bi", 0.6667, 0.3333, 0.0], ["I", 0.0, 0.661, -1.81], ["I", 0.339, 0.339, -1.81], ["I", 0.661, 0.0, -1.81], ["I", 0.0, 0.339, 1.81], ["I", 0.339, 0.0, 1.81], ["I", 0.661, 0.661, 1.81]], "relaxed_in": "r²SCAN+rVV10"}, "bulk_crystal": {"cell": {"a": 7.55, "c": 20.871}, "sites": [["Bi", "6c", 0, 0, 0.1666], ["I", "18f", 0.0033, 0.3353, 0.9198]], "relaxed_in": "r²SCAN+rVV10", "starting_structure": "a measured one from the Crystallography Open Database"}}, "values": {"exfoliation_energy_meV_per_Å2": 12.0, "exfoliation_energy_meV_per_atom": 74, "layer_band_gap_eV": 2.91, "layer_gap_is_direct": false, "layer_least_direct_gap_eV": 3.06, "layer_valence_top_at": "a point near k = (0.22, 0.02)", "layer_conduction_bottom_at": "Γ", "layer_band_gap_hse06_eV": 3.27, "layer_band_gap_with_spin_orbit_eV": 1.73, "layer_ionisation_energy_eV": 6.74, "layer_electron_affinity_eV": 3.83, "layer_magnetic_order": "none", "layer_thickness_between_outermost_nuclei_Å": 3.62, "layer_strain_when_freed_percent": 0.3, "layer_spacing_in_the_crystal_Å": 6.96, "shortest_contact_between_layers_Å": 4.19}, "ground_state": {"method": "r²SCAN+rVV10", "program": "dft", "energy_above_hull_meV_per_atom": 0, "magnetic_order": "none"}, "notes_on_the_results": {"notes": ["Where the edges lie is less sure than the gap, since other valleys may come close.", "In HSE06, by the DFT code, at the same positions and without spin–orbit coupling, the layer's gap is 3.27 eV, indirect by 0.18 eV. The crystal's gap in HSE06 is 3.08 eV.", "In the DFT code's r²SCAN+rVV10, the layer's gap is 1.73 eV with spin–orbit coupling and 2.91 eV without."]}, "run_times": {"this_property": ["r²SCAN+rVV10 single point, 9 runs (8 atoms): from 9 s to 12 s (both of those: 36 k-points) on 4 vCPUs (AMD EPYC), summing to 96 s.", "r²SCAN+rVV10 relaxation in a fixed cell, 3 runs (8 atoms, 9 k-points, cell with vacuum, 4 steps): 15 to 16 s each on 4 vCPUs (AMD EPYC), summing to 46 s.", "r²SCAN+rVV10 single point with band energies, 4 runs (8 atoms, 9 k-points, cell with vacuum): from 10 s (bands at 29 k-points) to 13 s (bands at 31 k-points) on 16 vCPUs (AMD EPYC), summing to 46 s.", "HSE06 single point with band energies (8 atoms, 12 k-points, bands at 4 k-points, cell with vacuum): 31 s on 32 vCPUs (AMD EPYC).", "HSE06 single point with band energies (8 atoms, 3×3×3 k-mesh, bands at 4 k-points): 28 s on 16 vCPUs (AMD EPYC).", "r²SCAN+rVV10+SOC single point with band energies, 2 runs (8 atoms, 12 k-points, cell with vacuum): 30 s (bands at 10 k-points) and 73 s (with a search for the band edges over many further k-points) on 16 vCPUs (AMD EPYC).", "Together these used 73 vCPU-minutes."]}}